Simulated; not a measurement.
{"formula": "Y2Mg5", "space_group": "Ibam", "property": "optical response and colour of a metal", "method": {"name": "r²SCAN", "program": "dft", "known_error": "In our tests on 21 metals, its reflectance near 633 nm missed the measured one by 4 percentage points in the median, but by 19 to 28 in copper, TiN and AuAl₂, and in an earlier test by 38 in VN."}, "notes": ["The spectrum is that of independent particles, without local fields or spin–orbit coupling. The free electrons' damping isn't calculated, but taken as 0.1 eV. The transitions between bands are smeared by 0.1 eV, and their lifetimes, which would smooth peaks and dips, are left out.", "A reflectance is a flat surface's at normal incidence, and the colour is that of its mirror reflection in daylight. They and ε are means over polarisations. The film is free-standing and has that mean ε, and the sunlight is AM1.5G. The sphere is far smaller than the wavelength, and a value for a range is a mean over photon energy. The dip is the lowest clear local minimum from 390 to 750 nm, and its place is only rough.", "The lowest plasmon is taken as the first energy at which ε₁ rises through zero with an ε₂ under 2, or under 5 if that zero is sharp. The strongest peak of energy loss can lie far higher. Over 8 eV ε₁ often grazes zero, so the plasmon can be many eV wide, and another zero could have counted. Its energy hasn't been tested against measurement."], "values": {"unscreened_plasma_energy_of_free_electrons_eV": 3.27, "least_unscreened_plasma_energy_over_polarisations_eV": 3.01, "polarisation_of_plasmon_and_onset": "along a", "lowest_plasmon_eV": 11.19, "interband_onset_eV": null, "reflectance_percent": {"450 nm": 51, "550 nm": 65, "633 nm": 70, "650 nm": 70}, "permittivity_at_633_nm": {"ε1": -11, "ε2": 12}, "dip_in_reflectance": {"wavelength_nm": 390, "reflectance_percent": 48}, "interband_ε2": {"0.5 eV": 114, "0.75 eV": 48, "1 eV": 33, "1.25 eV": 25, "1.5 eV": 18, "2 eV": 11, "3 eV": 8.0, "5 eV": 3.4}, "plasmonic_quality_−ε1/ε2_at_633_nm": 0.91, "colour_CIELAB": {"L*": 84, "a*": 1, "b*": 12, "C*": 12}, "sunlight_absorbed_by_an_opaque_piece_percent": 31, "daylight_through_a_10_nm_film_percent": 38, "width_of_hyperbolic_range_eV": 0.0, "absorption_of_a_small_sphere_in_water_um2_per_um3": {"400 to 700 nm": 27, "700 to 1350 nm": 4.7}, "mean_interband_ε2_from_800_to_2500_nm": 40}, "structure": {"cell": {"a": 8.494, "b": 13.69, "c": 6.311}, "sites": [["Y", "8j", 0.1581, 0.4122, 0], ["Mg", "4a", 0, 0, 0.25], ["Mg", "8g", 0, 0.2183, 0.25], ["Mg", "8j", 0.2269, 0.6478, 0]], "relaxed_in": "r²SCAN", "starting_structure": "a calculated one from the Alexandria database"}, "ground_state": {"method": "r²SCAN", "program": "dft", "energy_above_hull_meV_per_atom": 86, "magnetic_order": "none"}, "notes_on_the_results": {"notes": ["The free electrons' plasma energy is 3.27 eV (3.4 along a, 3.0 along b and 3.4 along c). The plasmon is given for light polarised along a, where the crystal conducts best. With the transitions between bands, the lowest plasmon lies at 11.19 eV, where that polarisation's ε₁ rises through zero and ε₂, with the free electrons' part, is 0.18.", "For light polarised along a, the ε₂ of the transitions between bands is already over 1 at 0.3 eV, the lowest energy that is looked at, so no onset is given. A clear window, in which it stays under 1 just above the plasmon, is looked for only where the plasmon lies under 5 eV.", "At 633 nm, by axis, ε is −12 + 9.4i along a, −8.1 + 17i along b and −12 + 8.7i along c. Depending on the polarisation, it reflects 72% along a, 62% along b and 75% along c, a contrast of 13 points.", "The absorption of a small sphere of it in water has no strong, clear peak between 0.5 and 5 eV, but rises to 163 μm² per μm³ by 5 eV. The sphere's plasmon needs ε₁ near −3.5 and a small ε₂."]}, "run_times": {"this_property": ["r²SCAN single point with independent-particle optics (14 atoms, 192 k-points, 96-point k-mesh for the optics, 195 bands, k·p interpolation between the k-points): 2.5 min on 4 vCPUs (Intel Xeon)."]}}